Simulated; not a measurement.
{"formula": "La2Ir3PtSb4", "space_group": "P-4m2", "property": "electric field gradients and quadrupole couplings", "method": {"name": "r²SCAN", "program": "dft", "known_error": "These runs use's own PAW data, which differ from the ground state's."}, "notes": ["The gradients are for atoms at rest. Vzz is the tensor's principal value of largest size. A coupling is the size of eQVzz/h, for the isotope's tabulated quadrupole moment Q (Stone, IAEA, INDC(NDS)-0833, 2021). A site's number counts its element's sites in the structure's order.", "Spin–orbit coupling is left out, which can move the gradients at and beside Ir, Pt and Sb. In our tests it moved some heavy elements' by next to nothing, and Bi's in Bi₂Se₃ by over half.", "We haven't compared a gradient at Pt with measurement, so the known error doesn't cover it."], "caution": "Some of these results are doubtful; see the notes after them.", "values": {"sites": {"La": {"Vzz_1e21_V_per_m2": -1.13, "asymmetry": 0.23, "isotope": "139La", "quadrupole_coupling_size_MHz": 5.65, "highest_NQR_line_MHz": 1.2}, "Ir1": {"Vzz_1e21_V_per_m2": -10.9, "asymmetry": 0.0, "Vzz_axis": "along c", "isotope": "191Ir", "quadrupole_coupling_size_MHz": 215, "highest_NQR_line_MHz": 107}, "Ir2": {"Vzz_1e21_V_per_m2": -5.83, "asymmetry": 0.19, "Vzz_axis": "along c (towards a neighbouring Sb)", "isotope": "191Ir", "quadrupole_coupling_size_MHz": 115, "highest_NQR_line_MHz": 57.9}, "Pt": {"Vzz_1e21_V_per_m2": -4.83, "asymmetry": 0.0}, "Sb1": {"Vzz_1e21_V_per_m2": -10.0, "asymmetry": 0.0, "isotope": "121Sb", "quadrupole_coupling_size_MHz": 132, "highest_NQR_line_MHz": 39.6}, "Sb2": {"Vzz_1e21_V_per_m2": -10.5, "asymmetry": 0.0, "isotope": "121Sb", "quadrupole_coupling_size_MHz": 137, "highest_NQR_line_MHz": 41.2}, "Sb3": {"Vzz_1e21_V_per_m2": 5.33, "asymmetry": 0.13, "isotope": "121Sb", "quadrupole_coupling_size_MHz": 69.9, "highest_NQR_line_MHz": 20.9}}}, "structure": {"cell": {"a": 4.644, "c": 10.286}, "sites": [["La", "2g", 0, 0.5, 0.2467], ["Ir", "1a", 0, 0, 0], ["Ir", "2g", 0, 0.5, 0.6177], ["Pt", "1b", 0.5, 0.5, 0], ["Sb", "1c", 0.5, 0.5, 0.5], ["Sb", "1d", 0, 0, 0.5], ["Sb", "2g", 0, 0.5, 0.8696]], "relaxed_in": "r²SCAN", "starting_structure": "a calculated one from the Alexandria database"}, "ground_state": {"method": "r²SCAN", "program": "dft", "energy_above_hull_meV_per_atom": 42, "magnetic_order": "none"}, "notes_on_the_results": {"notes": ["By Löwdin's projections in the DFT code, Ir1's d orbitals hold 8.28 electrons, and dxy + dx²−y² − (dxz + dyz)/2 − dz² is −0.04, with z along the axis of Vzz; Ir2's d orbitals hold 8.24 electrons, and dxy + dx²−y² − (dxz + dyz)/2 − dz² is −0.13, with z along the axis of Vzz. These counts move charge from anions to cations, so they compare only between sites with like neighbours, and to about 0.03 electron. A positive imbalance makes Vzz more positive, but uneven p orbitals, which aren't counted, often outweigh it.", "The gradient at Pt is what is left of large parts that cancel.", "The gradient at Ir1 and Ir2 is less sure than the known error says.", "At La, Pt, Sb1, Sb2 and Sb3, a coarser mesh of k-points may change the gradient by up to a quarter, or by 0.04 × 10²¹ V/m² where it is small."]}, "run_times": {"this_property": ["r²SCAN single point with electric field gradients (10 atoms, 1,800 k-points): 5.6 min on 4 vCPUs (Intel Xeon).", "r²SCAN single point with electric field gradients on a coarser k-mesh as a check (10 atoms, 800 k-points): 1.9 min on 4 vCPUs (Intel Xeon).", "r²SCAN single point (10 atoms, 384 k-points): 31 s on 4 vCPUs (AMD EPYC).", "Together these used 32 vCPU-minutes."]}}